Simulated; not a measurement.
{"formula": "Ba12V4O19", "space_group": "C2/m", "property": "magnetic moments under pressure", "method": {"name": "r²SCAN+U (U = 1 eV on V), from cells of slightly less and more volume with the shape and atoms relaxed, at 0 K", "program": "dft", "known_error": "In our tests of r²SCAN on three strongly magnetic metals, the net moment's fall with pressure was within 12% of the measured one in two of them, but three times too small in YFe₂, and in 29 crystals whose d ln m/d ln V was 1 or more, another meta-GGA found no magnetic order in half, and typically differed by a factor of two in the rest."}, "notes": ["The remaining notes are on the crystal's structure and ground state.", "r²SCAN+U can choose the wrong magnetic order, or give one to a crystal that really has none.", "A U can give moments to a compound with one d electron that really has none, as it does the metal SrVO₃, and VO₂, whose ions really pair."], "caution": "Some of these results are doubtful; see the notes after them.", "structure": {"cell": {"a": 10.255, "b": 11.913, "c": 10.276, "beta": 90.01}, "sites": [["Ba", "4g", 0, 0.2448, 0], ["Ba", "4h", 0, 0.2386, 0.5], ["Ba", "4i", 0.0743, 0, 0.7534], ["Ba", "4i", 0.2428, 0, 0.4269], ["Ba", "4i", 0.2484, 0, 0.0728], ["Ba", "4i", 0.4283, 0, 0.7607], ["V", "8j", 0.2491, 0.2499, 0.2529], ["O", "2a", 0, 0, 0], ["O", "2b", 0, 0.5, 0], ["O", "2c", 0, 0, 0.5], ["O", "8j", 0.1125, 0.1532, 0.2507], ["O", "8j", 0.1135, 0.3456, 0.7379], ["O", "8j", 0.242, 0.3481, 0.3877], ["O", "8j", 0.2507, 0.3435, 0.1137]], "relaxed_in": "r²SCAN+U (U = 1 eV on V)", "starting_structure": "a calculated one from the Materials Project"}, "values": {"log_moment_slope_with_log_volume": 0.09, "hydrostatic_bulk_modulus_GPa": 72.6}, "ground_state": {"method": "r²SCAN+U", "program": "dft", "energy_above_hull_meV_per_atom": 27, "magnetic_order": "ferromagnetic", "kind_of_order_is_decided_in_this_method": false}, "notes_on_the_results": {"notes": ["With 2% less and more volume (steps of 0.02 in ln V), and the shape and atoms relaxed, in the same magnetic order, the pressure changes by +1.52 and −1.38 GPa, which is a bulk modulus of 72.6 GPa. Each 1% of volume changes a by 0.41%, b by 0.18% and c by 0.41%, and the angles too.", "The integral of the spin density's size, which is 0.19 μB per atom, changes by −0.17% when squeezed and by +0.17% when stretched, so d ln m/d ln V is 0.09. The net moment doesn't change.", "Its elastic constants didn't settle whether the structure is mechanically stable, and these results are for it with its symmetry kept.", "The remaining notes are on the crystal's structure and ground state.", "The lowest calculated mixture of competing phases rests on the fitted energy of V, with which that metal's compounds are usually off by 0.1 eV for each of its atoms, and seldom by over 0.3. Alloys and other metal-rich compounds of V are left out in r²SCAN+U, and one of them might lower the mixture.", "The magnetic order is undecided, since the lowest states are too close to rank with confidence.", "The ground state's Fermi level lies about 0.2 eV below a gap of about 0.3 eV, with 3 holes between them for every 35 atoms.", "The crystal comes out as a metal with its U, which suits insulators: a U favours moments, and an order of charges or orbitals that would open a gap can be missed."]}, "run_times": {"this_property": ["r²SCAN+U relaxation in a fixed cell, 7 runs (35 atoms, 150 k-points, spin-polarised): from 90 s (1 step) to 4.5 min (7 steps) on 16 vCPUs (AMD EPYC), summing to 23 min."]}}